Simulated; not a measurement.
{"material": "amorphous SiO₂/largely crystalline HfO₂ with an oxide layer of 50% Sm and 50% Te", "family": "dipole layers between amorphous silica and largely crystalline hafnia", "design": {"dopant": "Sm", "codopant": "Te", "share": 50}, "added_cations_1e14_per_cm2": {"Sm": 3.63, "Te": 3.63}, "method": "Learned potentials made this structure. NEP89 quenched the two films, and PET-MAD relaxed them, and then, with every mass set to 25 u, melted the middle of the stack at 5000 K, held it at 3200 K for 4.5 ps, cooled it to 1400 K in 9 ps and then to 100 K, and relaxed it. r²SCAN in our DFT code at 500 eV (PAW, Γ point, dipole correction) then relaxed it for up to 12 steps, towards 0.12 eV/Å. Atoms tagged 0 stayed where the potentials put them, and those tagged 2 moved as one body. The undoped stacks' and crystalline oxides' values were calculated beforehand in our DFT code, with the same PAW files. A threshold shift is the vacuum step of a blank, which is the same stack with a layer of HfO₂, less this stack's. The learned potential is poor for open 4f shells, so it melted Y in place of Sm, and only the DFT relaxation tells the two apart. There Sm is trivalent, with its 4f electrons held in the core, so their levels are left out of the gap.", "check_against_measurements": "This method missed its check: for six elements, differences between mean shifts were 0.32 V off, where 0.25 was allowed and predicting no change gives 0.44. That supports a large change's direction, and not its size. The other quantities are unchecked. No measured shift was compared for Sm. No measured shift was compared for Te.", "limits": "There is no silicon channel, gate metal or fixed charge, and the layer was put at the interface by hand. The potentials have no explicit long-range electrostatics. PET-MAD's energies favour large dipoles more than r²SCAN's do, so it probably exaggerates differences between layers. The slab's free faces can set its gap. The melt's height is fixed by an assumed volume for each oxide, which the added thickness mostly repeats.", "note": "This is one small glass. Its step scatters from glass to glass by 0.6 to 1.2 V, depending on the layer, so only the mean of many is a prediction. A state's shares are as our DFT code divides it among the atoms, and another division would give other shares.", "caution": "Some of these results are doubtful; see the notes after them.", "zero_of_the_shifts": "The blank only adds HfO₂ to HfO₂, which should shift nothing, yet its vacuum step lies 0.26 ± 0.05 V from that of the stack with no layer, for an unknown cause. So the zero of these shifts is unsure by about that much, and those from the blank were mostly more negative than the measured ones.", "threshold_shift_of_all_cells_V": {"mean": -0.492, "standard_error": 0.078, "cells": 128, "mean_from_the_stack_with_no_layer": -0.228}, "r2SCAN": {"vacuum_step_hafnia_less_silica_eV": -1.309, "slab_gap_eV": 4.074, "highest_filled_state_shares": {"O": 0.92, "Si": 0.0, "Hf": 0.04, "Te": 0.02, "Sm": 0.01}, "lowest_empty_state_shares": {"O": 0.46, "Si": 0.0, "Hf": 0.07, "Te": 0.46, "Sm": 0.01}, "threshold_shift_V": 0.334, "largest_force_left_eV_per_angstrom": 0.083, "dopants": {"Sm": {"effective_coordination_number": 4.81, "oxygen_bond_angstrom": 2.295, "share_of_its_oxygens_on_Si": 0.38, "share_of_its_oxygens_on_Hf": 0.44}, "Te": {"effective_coordination_number": 3.12, "oxygen_bond_angstrom": 1.917, "share_of_its_oxygens_on_Si": 0.17, "share_of_its_oxygens_on_Hf": 0.5}}, "Si_O_Si_bridges": 44, "oxygens_on_one_Si": 8, "O_O_bonds": 0}, "structure_from_the_learned_potentials": {"cell_angstrom": [10.5, 10.5, 30.0], "elements": "O O O O O O Si O Si Si Si O O O O O Si Si Si O O O O O O Si Si Si O O O Si O O O O Si O O O O Si O O O O Si Si O O Si Si O O Si O O O O O Si Si Si Si O O O Si O O O Si O O Hf O O Hf O Hf O O O Hf O Hf O O O O Hf O Hf Hf Hf Hf O O O O O O Hf O O O Hf O Hf O O O O Hf O O Hf Hf O O O Hf O O Hf O Hf O O O Hf Hf O O O Hf Hf O O O O Hf O O O O Te O O Te O Sm O O O Sm O Te O Sm Te O O Sm O O", "tags": "1011100110110100010100100110001000010111100100001000111100111110010101012111221222212211122121112112112221111211222212122112211221112212211122211111111111111111111111", "positions_angstrom": [[8.041, 2.819, 9.799], [5.072, 6.774, 6.605], [4.579, 6.867, 10.089], [8.201, 4.515, 11.881], [0.276, 8.675, 12.497], [7.881, 7.636, 6.268], [1.552, 8.604, 6.61], [6.784, 7.638, 11.149], [3.277, 5.835, 9.833], [4.148, 9.952, 6.442], [7.884, 0.445, 11.838], [2.63, 8.009, 13.399], [2.979, 3.093, 6.512], [3.243, 2.421, 12.349], [3.766, 5.393, 8.334], [9.77, 1.144, 8.699], [4.413, 2.364, 6.743], [6.717, 8.174, 12.685], [8.202, 1.289, 9.103], [3.495, 4.606, 10.879], [1.189, 4.68, 8.094], [5.832, 3.13, 6.435], [1.56, 0.482, 12.144], [2.469, 7.542, 7.474], [9.342, 5.638, 5.546], [1.03, 7.873, 13.718], [3.108, 0.872, 11.964], [9.357, 4.074, 5.993], [6.7, 7.83, 8.459], [0.802, 9.751, 7.474], [1.644, 6.272, 9.856], [0.252, 5.694, 8.955], [4.373, 0.968, 5.895], [9.897, 6.681, 7.954], [2.63, 5.498, 6.012], [6.986, 5.432, 9.696], [3.447, 0.871, 8.896], [7.394, 1.828, 12.475], [0.538, 9.835, 10.062], [5.507, 3.681, 12.502], [0.341, 6.442, 13.921], [7.42, 2.819, 6.715], [1.883, 1.278, 8.713], [3.331, 4.799, 13.496], [0.444, 3.66, 5.905], [4.423, 2.023, 8.332], [1.805, 4.212, 6.637], [0.62, 0.262, 8.713], [7.202, 9.728, 12.624], [3.784, 10.035, 8.035], [9.432, 7.019, 6.414], [6.34, 7.835, 6.882], [3.878, 10.48, 13.098], [9.677, 4.981, 9.88], [6.235, 6.9, 9.81], [3.166, 6.061, 15.95], [8.34, 2.939, 5.307], [7.462, 1.465, 7.648], [5.199, 8.198, 13.298], [3.692, 0.591, 10.481], [3.911, 3.902, 12.269], [8.177, 4.394, 10.288], [3.878, 8.972, 13.788], [3.541, 6.37, 7.06], [8.438, 3.956, 7.391], [7.611, 0.284, 10.212], [2.795, 9.296, 5.737], [6.57, 2.84, 13.446], [5.598, 9.187, 6.317], [9.496, 0.387, 11.999], [0.24, 7.899, 5.871], [0.334, 10.056, 11.655], [7.778, 3.101, 22.675], [1.282, 4.995, 20.223], [2.473, 6.573, 20.622], [9.442, 6.665, 19.206], [7.777, 10.102, 22.675], [3.939, 1.347, 23.172], [3.879, 10.058, 19.009], [1.274, 6.596, 24.267], [7.821, 1.349, 24.632], [10.306, 6.598, 22.873], [10.305, 3.098, 22.875], [8.037, 3.097, 20.286], [2.568, 4.847, 24.643], [1.274, 3.096, 24.268], [9.551, 8.354, 17.012], [10.399, 0.59, 16.582], [6.157, 0.069, 19.861], [7.821, 4.848, 24.63], [6.528, 3.096, 24.262], [6.596, 8.384, 21.125], [9.191, 4.847, 23.159], [2.068, 2.984, 20.532], [4.807, 4.84, 19.163], [7.922, 10.01, 20.58], [0.128, 1.347, 24.688], [1.235, 8.223, 20.611], [7.48, 8.415, 18.865], [5.381, 1.346, 24.693], [6.024, 3.155, 19.866], [5.78, 1.912, 14.519], [1.274, 10.096, 24.268], [0.127, 4.848, 24.689], [2.527, 6.6, 22.686], [8.758, 4.896, 21.024], [10.17, 4.825, 18.89], [8.655, 1.335, 21.095], [4.853, 1.492, 19.276], [10.304, 10.096, 22.876], [0.927, 8.772, 15.139], [3.566, 1.344, 21.017], [5.052, 10.096, 22.88], [6.528, 6.595, 24.261], [2.568, 1.35, 24.644], [5.381, 8.345, 24.693], [5.306, 8.49, 19.618], [9.191, 1.347, 23.16], [10.316, 3.018, 19.899], [2.526, 3.101, 22.684], [7.778, 6.6, 22.674], [7.848, 6.759, 20.557], [3.783, 8.347, 21.02], [2.569, 8.349, 24.641], [3.94, 8.346, 23.17], [8.222, 4.368, 18.557], [10.352, 8.432, 19.035], [5.381, 4.846, 24.692], [7.82, 8.348, 24.629], [9.548, 10.208, 19.232], [2.415, 9.969, 20.364], [10.202, 1.483, 18.451], [0.127, 8.345, 24.69], [5.052, 3.096, 22.88], [3.59, 6.655, 18.927], [6.528, 10.095, 24.262], [9.192, 8.346, 23.159], [3.829, 9.369, 15.373], [5.314, 8.256, 17.507], [9.128, 8.371, 21.03], [5.052, 6.596, 22.878], [3.939, 4.846, 23.171], [2.526, 10.103, 22.685], [3.743, 4.914, 21.044], [5.464, 4.578, 17.295], [1.6, 9.024, 18.3], [0.735, 4.656, 15.997], [3.414, 3.151, 19.081], [5.393, 1.661, 17.383], [7.196, 8.042, 16.993], [7.619, 7.307, 13.682], [4.269, 1.16, 15.631], [8.276, 1.916, 18.434], [6.076, 6.287, 19.734], [9.382, 4.748, 15.735], [7.178, 3.25, 16.879], [7.47, 9.738, 16.256], [9.677, 9.651, 15.616], [3.341, 3.182, 15.721], [8.735, 5.491, 13.661], [4.291, 4.745, 15.24], [0.371, 3.328, 17.437], [1.378, 1.13, 19.764], [3.04, 7.977, 17.014], [0.811, 5.894, 17.437], [7.382, 3.807, 14.476]]}, "structure_after_r2SCAN": {"cell_angstrom": [10.5, 10.5, 30.0], "elements": "O O O O O O Si O Si Si Si O O O O O Si Si Si O O O O O O Si Si Si O O O Si O O O O Si O O O O Si O O O O Si Si O O Si Si O O Si O O O O O Si Si Si Si O O O Si O O O Si O O Hf O O Hf O Hf O O O Hf O Hf O O O O Hf O Hf Hf Hf Hf O O O O O O Hf O O O Hf O Hf O O O O Hf O O Hf Hf O O O Hf O O Hf O Hf O O O Hf Hf O O O Hf Hf O O O O Hf O O O O Te O O Te O Sm O O O Sm O Te O Sm Te O O Sm O O", "tags": "1011100110110100010100100110001000010111100100001000111100111110010101012111221222212211122121112112112221111211222212122112211221112212211122211111111111111111111111", "positions_angstrom": [[8.029, 2.809, 9.769], [5.072, 6.774, 6.605], [4.586, 6.848, 10.1], [8.117, 4.499, 11.8], [0.238, 8.631, 12.431], [7.881, 7.636, 6.268], [1.552, 8.604, 6.61], [6.848, 7.577, 11.127], [3.269, 5.834, 9.824], [4.148, 9.952, 6.442], [7.878, 0.431, 11.796], [2.636, 8.013, 13.235], [2.979, 3.093, 6.512], [3.216, 2.389, 12.31], [3.766, 5.393, 8.334], [9.77, 1.144, 8.699], [4.413, 2.364, 6.743], [6.736, 8.169, 12.637], [8.202, 1.289, 9.103], [3.453, 4.549, 10.793], [1.189, 4.68, 8.094], [5.832, 3.13, 6.435], [1.558, 0.431, 12.145], [2.469, 7.542, 7.474], [9.342, 5.638, 5.546], [1.061, 7.874, 13.635], [3.099, 0.842, 11.931], [9.357, 4.074, 5.993], [6.7, 7.83, 8.459], [0.802, 9.751, 7.474], [1.638, 6.281, 9.846], [0.252, 5.694, 8.955], [4.373, 0.968, 5.895], [9.897, 6.681, 7.954], [2.63, 5.498, 6.012], [6.968, 5.412, 9.606], [3.447, 0.871, 8.896], [7.397, 1.826, 12.398], [0.541, 9.818, 10.043], [5.487, 3.665, 12.363], [0.442, 6.426, 13.881], [7.42, 2.819, 6.715], [1.883, 1.278, 8.713], [3.312, 4.776, 13.388], [0.444, 3.66, 5.905], [4.423, 2.023, 8.332], [1.805, 4.212, 6.637], [0.62, 0.262, 8.713], [7.156, 9.735, 12.568], [3.784, 10.035, 8.035], [9.432, 7.019, 6.414], [6.34, 7.835, 6.882], [3.92, 10.447, 13.014], [9.667, 4.966, 9.858], [6.237, 6.88, 9.79], [3.138, 6.038, 15.769], [8.34, 2.939, 5.307], [7.462, 1.465, 7.648], [5.2, 8.122, 13.18], [3.696, 0.559, 10.462], [3.885, 3.868, 12.183], [8.151, 4.388, 10.216], [3.902, 8.926, 13.663], [3.541, 6.37, 7.06], [8.438, 3.956, 7.391], [7.611, 0.256, 10.177], [2.795, 9.296, 5.737], [6.569, 2.875, 13.317], [5.598, 9.187, 6.317], [9.488, 0.364, 11.975], [0.24, 7.899, 5.871], [0.323, 10.032, 11.628], [7.725, 3.138, 22.498], [1.239, 5.023, 20.05], [2.425, 6.592, 20.455], [9.444, 6.673, 19.047], [7.725, 10.139, 22.499], [3.886, 1.384, 22.995], [3.848, 10.105, 18.808], [1.221, 6.633, 24.09], [7.769, 1.386, 24.456], [10.253, 6.635, 22.697], [10.252, 3.135, 22.699], [8.03, 3.138, 20.12], [2.516, 4.884, 24.467], [1.222, 3.133, 24.091], [9.536, 8.366, 16.839], [10.301, 0.608, 16.392], [6.13, 0.091, 19.682], [7.768, 4.885, 24.454], [6.476, 3.132, 24.085], [6.574, 8.417, 20.942], [9.139, 4.884, 22.983], [2.045, 3.028, 20.358], [4.77, 4.876, 19.001], [7.889, 10.057, 20.413], [0.075, 1.384, 24.511], [1.198, 8.228, 20.423], [7.492, 8.426, 18.672], [5.329, 1.383, 24.516], [6.006, 3.197, 19.693], [5.768, 1.987, 14.418], [1.222, 10.132, 24.091], [0.074, 4.885, 24.513], [2.475, 6.637, 22.509], [8.718, 4.933, 20.871], [10.164, 4.848, 18.682], [8.622, 1.371, 20.929], [4.84, 1.537, 19.14], [10.251, 10.133, 22.7], [0.951, 8.798, 15.031], [3.537, 1.38, 20.844], [5.0, 10.133, 22.704], [6.475, 6.632, 24.084], [2.516, 1.387, 24.468], [5.328, 8.382, 24.516], [5.288, 8.55, 19.456], [9.139, 1.384, 22.983], [10.274, 3.055, 19.719], [2.474, 3.138, 22.508], [7.726, 6.637, 22.498], [7.819, 6.773, 20.374], [3.747, 8.379, 20.826], [2.516, 8.386, 24.465], [3.888, 8.383, 22.994], [8.212, 4.418, 18.409], [10.274, 8.473, 18.889], [5.328, 4.883, 24.516], [7.768, 8.385, 24.453], [9.503, 10.253, 19.084], [2.37, 9.99, 20.149], [10.199, 1.497, 18.287], [0.074, 8.382, 24.513], [5.0, 3.133, 22.704], [3.517, 6.632, 18.757], [6.476, 10.132, 24.085], [9.139, 8.383, 22.983], [3.85, 9.295, 15.236], [5.304, 8.254, 17.356], [9.091, 8.404, 20.845], [5.0, 6.632, 22.702], [3.886, 4.883, 22.995], [2.474, 10.14, 22.509], [3.693, 4.928, 20.874], [5.4, 4.636, 17.125], [1.51, 9.173, 18.193], [0.79, 4.605, 15.842], [3.392, 3.177, 18.91], [5.403, 1.687, 17.263], [7.152, 8.027, 16.825], [7.657, 7.394, 13.693], [4.21, 1.132, 15.516], [8.287, 1.947, 18.291], [6.042, 6.322, 19.561], [9.427, 4.682, 15.664], [7.178, 3.252, 16.687], [7.432, 9.703, 16.063], [9.636, 9.642, 15.445], [3.308, 3.225, 15.636], [8.795, 5.527, 13.566], [4.287, 4.742, 15.117], [0.468, 3.313, 17.297], [1.348, 1.179, 19.612], [2.914, 7.971, 16.865], [0.85, 5.894, 17.232], [7.397, 3.833, 14.334]]}, "notes_on_the_results": {"known_limit": "Where our DFT code holds a lanthanide's 4f shell in the core, it uses pslibrary's PAW files with an added f projector. That projector was set by agreement with VASP, so a repeat in VASP isn't wholly independent. "}, "run_times": ["melt and quench of 2 cells with the learned potential PET-MAD, 64 runs (166 atoms): 2,149 to 7,914 s each on 4 vCPUs (AMD EPYC, Intel Xeon).", "r²SCAN relaxation in our DFT code, 128 runs (166 atoms): 129 to 959 s each on 16 vCPUs (AMD EPYC, Intel Xeon).", "HSE06 single point in our DFT code, 4 runs (166 atoms): 522 to 1,186 s each on 16 vCPUs (AMD EPYC, Intel Xeon)."]}